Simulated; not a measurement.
{"material": "amorphous Al₅₃B₄₀Si₇ oxide", "nominal_atomic_percent": {"Al": 20.91, "B": 15.78, "O": 60.55, "Si": 2.76}, "how_its_cells_were_made": "The learned potential PET-MAD-S 1.6 cooled 6 melts of about 99 atoms (starting temperature 3400 to 3800 K) at 94 to 100 K/ps, with its pressure corrected to DFT's, to 45% of their starting temperature, and then to 300 K in a few ps. VASP, in r²SCAN+rVV10 without spin, then relaxed each glass's atoms and volume at 0 K. Springs kept the hot anions from pairing. So fast a quench leaves more disorder than a real glass has, and the composition may really crystallise or unmix.", "cell": "Number 3 of 6. One cell's values scatter about the glass's.", "atoms_in_the_cell": {"Al": 22, "B": 16, "O": 61, "Si": 2}, "structure": {"method": "A learned potential's quench, last relaxed in r²SCAN+rVV10 by our DFT code.", "cubic_cell_side_angstrom": 10.38, "positions_angstrom": {"Al": [[6.94, 6.01, 1.07], [7.56, 1.36, 4.82], [7.28, 4.37, 3.74], [2.93, 7.27, 8.56], [5.49, 0.23, 6.24], [7.6, 6.38, 6.42], [2.13, 5.46, 1.0], [0.21, 2.85, 10.31], [4.05, 4.38, 4.49], [9.98, 5.18, 5.13], [3.7, 7.8, 5.35], [6.58, 1.71, 8.12], [1.39, 0.51, 9.44], [5.83, 9.05, 9.11], [9.94, 6.64, 7.99], [5.83, 6.24, 8.94], [10.19, 2.11, 3.17], [9.49, 4.86, 1.35], [10.04, 8.2, 5.24], [1.23, 7.02, 3.03], [2.6, 9.69, 1.85], [5.52, 2.23, 2.61]], "B": [[2.94, 1.72, 3.47], [6.37, 8.76, 5.19], [1.43, 3.66, 4.06], [4.78, 2.53, 9.28], [10.34, 9.48, 2.85], [9.18, 7.75, 0.09], [1.44, 5.01, 7.46], [4.75, 5.74, 6.86], [4.05, 3.63, 0.94], [5.73, 6.47, 3.37], [2.22, 3.54, 9.17], [4.07, 7.54, 0.31], [3.54, 7.52, 2.87], [1.71, 9.12, 7.01], [4.34, 2.47, 6.57], [6.54, 0.23, 1.1]], "O": [[5.6, 5.12, 3.8], [10.06, 1.0, 10.07], [10.19, 3.05, 1.65], [0.83, 9.18, 6.01], [9.18, 1.58, 4.42], [7.91, 4.67, 2.12], [2.32, 4.56, 4.4], [3.76, 3.28, 9.91], [6.8, 10.05, 4.87], [9.23, 7.3, 6.52], [4.21, 6.05, 8.11], [7.85, 2.89, 8.34], [0.99, 8.73, 2.29], [6.83, 5.0, 9.8], [8.2, 5.12, 5.09], [4.72, 7.34, 3.68], [7.82, 0.88, 1.15], [5.64, 0.63, 2.04], [0.41, 4.77, 6.62], [5.3, 3.46, 1.4], [1.58, 9.76, 8.19], [4.15, 8.39, 9.48], [5.05, 8.9, 5.73], [8.55, 5.49, 7.93], [5.81, 1.91, 9.79], [10.17, 0.39, 2.23], [3.04, 4.09, 1.64], [0.53, 5.84, 1.77], [6.73, 1.63, 6.33], [6.67, 7.67, 8.45], [6.1, 5.54, 7.02], [7.02, 7.61, 5.25], [4.44, 3.65, 5.98], [5.28, 6.65, 0.32], [2.85, 6.74, 10.32], [4.06, 1.24, 6.08], [1.54, 2.26, 9.18], [6.39, 9.6, 0.25], [1.65, 2.31, 3.69], [9.92, 7.67, 9.36], [4.02, 2.56, 3.59], [5.97, 10.36, 7.94], [2.95, 0.45, 3.12], [9.56, 9.1, 3.83], [1.38, 6.31, 8.02], [1.46, 4.31, 10.1], [0.24, 6.69, 4.44], [2.8, 6.37, 2.48], [6.7, 6.84, 2.58], [0.08, 3.89, 4.02], [8.58, 6.63, 0.64], [2.81, 8.21, 6.93], [9.1, 8.98, 0.73], [9.32, 4.14, 10.03], [2.28, 0.13, 0.43], [6.79, 2.66, 3.77], [4.04, 6.07, 5.73], [2.35, 4.09, 7.88], [2.65, 8.11, 3.93], [4.81, 2.53, 7.91], [3.78, 8.32, 1.62]], "Si": [[9.22, 0.19, 0.84], [8.09, 4.31, 8.97]]}}, "density": {"method": "The volume that VASP's r²SCAN+rVV10 gave after the learned potential's quench.", "known_error": "It was 4% from the measured density (root mean square) in 45 oxide glasses and dense films.", "g_per_cm3": 2.67}, "thermal_conductivity": {"method": "Calculated by the harmonic theory of Allen and Feldman, in r²SCAN+rVV10 without spin, by our plane-wave PAW DFT code. That relaxed the cell's atoms again at its volume, to 0.003 eV/Å, and found its force constants by perturbation theory, at 500 eV and Γ. They were interpolated to 4×4×4 wavevectors, with the long-ranged forces of the Born charges. A mode's diffusivity sums its couplings to the others by the heat flux, and we gave that sum's delta function a Gaussian's standard deviation of 1.7 meV, which is four spacings of the lower half of the modes. The modes have Bose–Einstein statistics, and the structure is frozen at every temperature. Anharmonicity, the long free paths of sound waves, any electrons' heat and a film's interfaces are left out.", "known_error": "It usually reads low, and it failed its check on films. For about 55 bulk oxide glasses at room temperature, it gave a median 0.8 of the measured value, and 0.65 to 1.1 for eight in ten. About a quarter of those were measured as diffusivities, which we multiplied by our own heat capacities. For 19 oxide and nitride films the median was 0.8 too, but that range was 0.5 to 1.6, and it predicted the changes between one laboratory's films no better than assuming none. In–Zn and In–Ga–Zn oxides read 0.45 to 0.75, and no oxide of Hf or Zr could be checked. Other temperatures are nearly unchecked, and the cold values can be much lower still, as Si₃N₄'s was at 100 K.", "at_300_k_w_per_m_k": 1.03, "along_x_y_and_z_at_300_k_w_per_m_k": [0.985, 1.06, 1.04], "by_temperature_w_per_m_k": {"100 K": 0.444, "150 K": 0.66, "200 K": 0.821, "250 K": 0.939, "300 K": 1.03, "400 K": 1.15, "500 K": 1.22, "600 K": 1.26}}, "dielectric_response": {"method": "Perturbation theory in r²SCAN+rVV10 by our DFT code, on a shifted 2×2×2 mesh, with the ions' part from the harmonic modes at Γ. One soft mode can dominate that part in a cell.", "known_error": "These weren't themselves checked against measurements. In 356 oxide cells both constants were a median 2% above those of a method in VASP, whose static constant erred by about 25% against measured oxides. That one was 1.6 to 1.8 times too high for five of nine films with much La or Zr, and only 0.4 to 0.6 of the four highest measured constants, those of Nb₂O₅, SrTa₂O₆, LaLuO₃ and a bismuth borate.", "electronic_dielectric_constant": 2.55, "static_dielectric_constant": 6.45, "mean_born_charges_e": {"Al": 2.79, "B": 2.23, "O": -1.69, "Si": 3.19}}, "run_times": ["r²SCAN+rVV10 relaxation, perturbation theory with a field and Allen–Feldman sums in our DFT code (101 atoms): 332 s on 16 vCPUs (AMD EPYC)."]}